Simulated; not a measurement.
{"formula": "YFe2Si2", "space_group": "I4/mmm", "property": "surface energy and work function", "of": {"face": "(1 0 1)", "terminations": ["Y, with Fe at 0.91 Å beneath it as cut", "Fe, with Si at 0.49 Å beneath it as cut"]}, "method": {"name": "r²SCAN on a slab", "program": "dft", "known_error": "In our r²SCAN tests on four faces of Fe and Ni, work functions were 0.25 to 1.0 eV too low, and Fe's mean surface energy matched measurement; other magnets' are untested."}, "notes": ["The slab was started in the crystal's magnetic order, and no other was tried at the face.", "The surface stress is rough: in our test on one face of a metal, it went from 0.8 to 1.9 N/m with the mesh and the thickness.", "The moments are sizes, for each element's outermost atoms, however deep those lie. Each is within a sphere whose radius is about 0.4 of its atom's shortest bond, so a change in that bond at the face changes the value by that alone.", "The cut breaks 18.6 Y–Fe (3.25 Å), 18.6 Y–Si (2.98 Å), 9.3 Fe–Fe (2.73 Å) and 9.3 Fe–Si (2.40 Å) bonds per nm², for the two new faces together.", "The slab's two sides differ, so its energy and stress are their means, and any pair of numbers is in the order of the terminations.", "The slab is bare and stoichiometric. A learned potential (PET-OMat) chose its cut and starting positions, from which r²SCAN relaxed it, with its middle held. A reconstruction may have been missed, and no other thickness was tried.", "The remaining notes are on the crystal's structure and ground state.", "r²SCAN can give a metal moments that are too large, or that the real one lacks, and can choose the wrong order."], "caution": "The crystal's structure or ground state is in some doubt; see the notes after the results.", "structure": {"cell": {"a": 3.863, "c": 10.454}, "sites": [["Y", "2a", 0, 0, 0], ["Fe", "4d", 0, 0.5, 0.25], ["Si", "4e", 0, 0, 0.3857]], "relaxed_in": "r²SCAN", "starting_structure": "a calculated one from the Materials Project", "slab": {"atoms": 15, "thickness_A": 10.9, "surface_cell": {"a": 3.86, "b": 5.9, "gamma": 109.1}}}, "values": {"mean_surface_energy_J_per_m2": 1.97, "work_function_eV": [2.51, 4.44], "mean_tensile_surface_stress_averaged_over_directions_N_per_m": -0.2, "outer_atoms_move_out_from_slab_middle_A": [{"Y": -0.2}, {"Fe": -0.4}], "moment_within_spheres_of_topmost_atoms_μB": [{"Fe": 2.57}, {"Fe": 2.53}], "their_moment_within_spheres_in_the_crystal_μB": [{"Fe": 2.6}, {"Fe": 2.6}]}, "ground_state": {"method": "r²SCAN", "program": "dft", "energy_above_hull_meV_per_atom": 0, "magnetic_order": "ferromagnetic"}, "notes_on_the_results": {"notes": ["Another cut of this face gives 1.99 J/m².", "The remaining notes are on the crystal's structure and ground state.", "Learned potentials relaxed some other structures of this formula and put them higher, and DFT didn't calculate them, so one may still be lower."]}, "run_times": {"this_property": ["The learned potential PET-OMat, first guess at the structure, which DFT may not use (5 atoms): 10 s on 4 vCPUs (AMD EPYC).", "The learned potential PET-OMat, screening and relaxations of candidate slabs, 3 runs (at most 96 atoms): from 31 s (1 face) to 1.9 min (12 faces) on 16 vCPUs, summing to 3.1 min.", "r²SCAN relaxation in a fixed cell, 5 runs (spin-polarised, cell with vacuum): from 29 s (15 atoms, 100 k-points, 5 steps) to 2.3 min (30 atoms, 40 k-points, 6 steps) on 16 vCPUs (AMD EPYC), summing to 6.6 min.", "r²SCAN single point, 8 runs (spin-polarised): from 30 s (15 atoms, 196 k-points, cell with vacuum) to 1.7 min (25 atoms, 98 k-points, cell with vacuum) on 16 vCPUs (AMD EPYC), summing to 7.8 min.", "r²SCAN single point, 2 runs (5 atoms, 2,548 k-points, spin-polarised): 70 s to 2.1 min each on 4 vCPUs (AMD EPYC).", "Together these used 4.9 vCPU-hours.", "These runs were for 5 cuts of its faces together."]}}